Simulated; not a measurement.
{"material": "amorphous SiO₂/largely crystalline HfO₂ with an oxide layer of 75% Mg and 25% B", "family": "dipole layers between amorphous silica and largely crystalline hafnia", "design": {"dopant": "Mg", "codopant": "B", "share": 25}, "added_cations_1e14_per_cm2": {"B": 1.81, "Mg": 5.44}, "method": "Learned potentials made this structure. NEP89 quenched the two films, and PET-MAD relaxed them, and then, with every mass set to 25 u, melted the middle of the stack at 5000 K, held it at 3200 K for 4.5 ps, cooled it to 1400 K in 9 ps and then to 100 K, and relaxed it. r²SCAN at 500 eV (PAW, Γ point, dipole correction) then relaxed it for up to 12 steps, towards 0.12 eV/Å. Atoms tagged 0 stayed where the potentials put them, and those tagged 2 moved as one body. The undoped stacks' and crystalline oxides' values were calculated beforehand in the DFT code, with the same PAW files. A threshold shift is the vacuum step of a blank, which is the same stack with a layer of HfO₂, less this stack's.", "check_against_measurements": "This method missed its check: for six elements, differences between mean shifts were 0.32 V off, where 0.25 was allowed and predicting no change gives 0.44. That supports a large change's direction, and not its size. The other quantities are unchecked.", "limits": "There is no silicon channel, gate metal or fixed charge, and the layer was put at the interface by hand. The potentials have no explicit long-range electrostatics. PET-MAD's energies favour large dipoles more than r²SCAN's do, so it probably exaggerates differences between layers. The slab's free faces can set its gap. The melt's height is fixed by an assumed volume for each oxide, which the added thickness mostly repeats.", "note": "This is one small glass. Its step scatters from glass to glass by 0.6 to 1.2 V, depending on the layer, so only the mean of many is a prediction. A state's shares are as the DFT code divides it among the atoms, and another division would give other shares.", "zero_of_the_shifts": "The blank only adds HfO₂ to HfO₂, which should shift nothing, yet its vacuum step lies 0.26 ± 0.05 V from that of the stack with no layer, for an unknown cause. So the zero of these shifts is unsure by about that much, and those from the blank were mostly more negative than the measured ones. This layer's mean shift is negative from the blank and positive from the stack with no layer, so the calculation doesn't show which way it moves a threshold.", "threshold_shift_of_all_cells_V": {"mean": -0.248, "standard_error": 0.075, "cells": 127, "mean_from_the_stack_with_no_layer": 0.017}, "r2SCAN": {"vacuum_step_hafnia_less_silica_eV": 0.115, "slab_gap_eV": 3.998, "highest_filled_state_shares": {"Si": 0.0, "O": 0.96, "Hf": 0.04, "B": 0.0, "Mg": 0.0}, "lowest_empty_state_shares": {"Si": 0.07, "O": 0.51, "Hf": 0.39, "B": 0.0, "Mg": 0.04}, "threshold_shift_V": -1.641, "largest_force_left_eV_per_angstrom": 0.072, "dopants": {"B": {"effective_coordination_number": 2.99, "oxygen_bond_angstrom": 1.371, "share_of_its_oxygens_on_Si": 0.17, "share_of_its_oxygens_on_Hf": 1.0}, "Mg": {"effective_coordination_number": 4.61, "oxygen_bond_angstrom": 2.046, "share_of_its_oxygens_on_Si": 0.68, "share_of_its_oxygens_on_Hf": 0.5}}, "Si_O_Si_bridges": 41, "oxygens_on_one_Si": 15, "O_O_bonds": 0}, "structure_from_the_learned_potentials": {"cell_angstrom": [10.5, 10.5, 28.0], "elements": "Si Si O O Si O Si O Si Si O O O O O O Si O O Si O O Si O O O O O Si O O O O Si O O Si Si O O Si O Si Si O O Si Si O O O O O O Si O O O O O O O Si O O Si O Si Si O O Si O O O Hf Hf O Hf Hf O Hf Hf O O O O O O Hf O O O O O O O O O Hf Hf O O O Hf Hf O O O Hf O O O O Hf O Hf O O Hf Hf O Hf Hf Hf Hf O O O O O Hf O Hf O O O O O Hf O O O Hf O O B O O Mg O Mg O B O Mg Mg O Mg O Mg", "tags": "10101111000111100010000110110000000110011110001110101001110001100001000111221222111212212211122122212112111212222121112212112121112222112121112211111111111111111", "positions_angstrom": [[10.159, 5.054, 10.792], [3.743, 7.962, 6.076], [9.29, 7.747, 12.94], [6.683, 7.696, 7.971], [8.801, 7.286, 14.5], [1.285, 7.787, 9.455], [5.507, 8.24, 10.936], [2.707, 5.635, 9.177], [7.82, 4.75, 7.129], [2.595, 2.684, 7.405], [5.491, 1.182, 6.242], [2.283, 1.042, 12.244], [3.595, 5.505, 12.588], [3.996, 7.867, 10.724], [5.994, 9.605, 10.153], [7.615, 5.301, 8.647], [2.109, 6.927, 8.385], [10.08, 1.79, 8.241], [6.431, 6.868, 10.403], [6.416, 6.373, 8.855], [4.412, 10.348, 8.204], [3.906, 3.559, 7.724], [4.159, 0.345, 6.668], [10.483, 10.262, 12.766], [6.11, 8.206, 12.438], [9.396, 4.462, 6.965], [6.005, 4.742, 12.689], [4.399, 1.135, 10.563], [6.806, 7.455, 6.359], [1.114, 6.364, 7.253], [6.284, 1.548, 8.738], [2.072, 2.208, 8.841], [2.573, 7.153, 5.223], [4.028, 4.717, 8.845], [5.128, 5.672, 8.192], [0.038, 3.858, 9.747], [10.113, 7.83, 9.446], [6.64, 1.864, 7.173], [7.368, 5.939, 6.103], [4.194, 2.824, 12.531], [0.678, 1.186, 12.278], [1.018, 5.447, 11.562], [10.376, 8.758, 12.17], [9.496, 8.738, 6.431], [3.752, 9.564, 5.776], [1.523, 3.654, 6.732], [3.87, 1.263, 12.095], [0.517, 2.351, 9.419], [4.518, 4.305, 10.36], [0.493, 5.216, 5.036], [9.773, 5.746, 14.495], [6.892, 3.44, 6.896], [0.198, 2.193, 13.428], [9.544, 8.254, 7.992], [1.056, 6.641, 5.661], [9.663, 6.354, 9.891], [9.796, 8.875, 10.636], [0.254, 1.481, 10.747], [3.296, 7.754, 7.64], [2.926, 1.389, 6.514], [8.011, 1.134, 6.776], [1.263, 7.985, 12.346], [4.605, 4.294, 11.996], [10.473, 7.84, 5.478], [5.292, 7.533, 5.743], [9.605, 1.288, 6.747], [10.063, 10.273, 6.366], [5.306, 0.402, 9.442], [0.107, 3.94, 6.028], [7.954, 8.522, 5.889], [10.096, 2.412, 5.639], [3.531, 6.047, 14.161], [1.125, 9.258, 19.184], [6.248, 9.421, 19.254], [1.926, 4.054, 21.147], [8.645, 0.553, 22.529], [7.892, 2.052, 16.175], [4.644, 7.558, 20.954], [3.398, 0.555, 22.539], [6.059, 2.304, 21.429], [1.303, 2.126, 16.623], [2.395, 7.454, 18.954], [4.47, 7.271, 16.621], [9.896, 4.057, 20.943], [1.339, 7.421, 17.29], [9.895, 0.556, 20.947], [4.694, 2.308, 22.905], [9.807, 3.025, 15.76], [4.644, 0.559, 20.951], [0.812, 5.805, 21.429], [1.34, 5.789, 19.419], [9.032, 6.901, 18.066], [1.144, 2.409, 19.287], [9.893, 7.556, 20.944], [1.925, 7.557, 21.149], [2.005, 6.016, 14.621], [9.943, 2.308, 22.903], [7.503, 9.306, 22.953], [7.502, 5.801, 22.958], [7.363, 7.488, 18.748], [6.059, 9.305, 21.431], [0.565, 10.225, 16.748], [6.363, 2.262, 19.347], [2.252, 2.305, 22.964], [10.185, 8.558, 17.517], [1.468, 0.694, 18.252], [3.497, 6.029, 17.896], [2.253, 9.306, 22.964], [3.874, 3.47, 18.268], [3.397, 7.555, 22.541], [7.174, 0.555, 21.137], [4.644, 4.062, 20.953], [1.924, 0.555, 21.151], [8.888, 0.376, 15.342], [0.812, 2.305, 21.432], [8.884, 1.847, 17.922], [6.47, 4.704, 14.826], [8.653, 9.389, 18.58], [9.944, 9.301, 22.903], [8.648, 7.551, 22.53], [2.077, 4.096, 18.676], [7.501, 2.302, 22.952], [7.81, 0.65, 19.009], [4.973, 10.214, 17.816], [0.811, 9.304, 21.432], [5.52, 9.304, 14.057], [7.175, 4.055, 21.139], [4.514, 5.205, 15.179], [6.585, 3.782, 16.732], [4.89, 9.326, 16.021], [7.171, 7.553, 21.145], [3.397, 4.055, 22.54], [9.943, 5.802, 22.9], [8.647, 4.052, 22.528], [4.178, 7.53, 14.455], [3.354, 0.721, 18.026], [4.694, 5.806, 22.915], [6.669, 0.745, 17.273], [2.251, 5.806, 22.96], [5.699, 3.964, 18.587], [0.822, 4.389, 17.057], [6.324, 5.77, 19.316], [4.696, 9.308, 22.909], [6.057, 5.803, 21.436], [4.53, 0.133, 13.028], [6.329, 7.147, 17.046], [7.851, 10.16, 14.84], [3.938, 8.495, 18.179], [7.645, 3.204, 14.422], [9.462, 3.784, 13.768], [7.683, 8.796, 14.644], [0.226, 1.035, 15.241], [6.729, 0.393, 14.57], [0.449, 3.181, 16.509], [9.791, 7.876, 15.645], [2.443, 6.865, 11.204], [0.646, 6.321, 13.243], [8.99, 4.788, 11.892], [0.555, 6.084, 16.044], [7.415, 6.363, 14.283], [7.419, 6.118, 12.128]]}, "structure_after_r2SCAN": {"cell_angstrom": [10.5, 10.5, 28.0], "elements": "Si Si O O Si O Si O Si Si O O O O O O Si O O Si O O Si O O O O O Si O O O O Si O O Si Si O O Si O Si Si O O Si Si O O O O O O Si O O O O O O O Si O O Si O Si Si O O Si O O O Hf Hf O Hf Hf O Hf Hf O O O O O O Hf O O O O O O O O O Hf Hf O O O Hf Hf O O O Hf O O O O Hf O Hf O O Hf Hf O Hf Hf Hf Hf O O O O O Hf O Hf O O O O O Hf O O O Hf O O B O O Mg O Mg O B O Mg Mg O Mg O Mg", "tags": "10101111000111100010000110110000000110011110001110101001110001100001000111221222111212212211122122212112111212222121112212112121112222112121112211111111111111111", "positions_angstrom": [[10.185, 5.097, 10.773], [3.743, 7.962, 6.076], [9.31, 7.824, 12.857], [6.683, 7.696, 7.971], [8.844, 7.413, 14.441], [1.301, 7.812, 9.437], [5.532, 8.263, 10.905], [2.705, 5.63, 9.163], [7.82, 4.75, 7.129], [2.595, 2.684, 7.405], [5.491, 1.182, 6.242], [2.295, 1.126, 12.178], [3.63, 5.561, 12.548], [4.027, 7.89, 10.665], [6.026, 9.628, 10.127], [7.615, 5.301, 8.647], [2.109, 6.927, 8.385], [10.08, 1.79, 8.241], [6.449, 6.886, 10.388], [6.416, 6.373, 8.855], [4.412, 10.348, 8.204], [3.906, 3.559, 7.724], [4.159, 0.345, 6.668], [10.517, 10.331, 12.729], [6.148, 8.244, 12.394], [9.396, 4.462, 6.965], [6.047, 4.8, 12.642], [4.412, 1.173, 10.541], [6.806, 7.455, 6.359], [1.114, 6.364, 7.253], [6.284, 1.548, 8.738], [2.072, 2.208, 8.841], [2.573, 7.153, 5.223], [4.028, 4.717, 8.845], [5.128, 5.672, 8.192], [0.057, 3.901, 9.717], [10.135, 7.865, 9.442], [6.64, 1.864, 7.173], [7.368, 5.939, 6.103], [4.22, 2.876, 12.519], [0.692, 1.254, 12.243], [1.042, 5.505, 11.536], [10.408, 8.835, 12.124], [9.496, 8.738, 6.431], [3.752, 9.564, 5.776], [1.523, 3.654, 6.732], [3.884, 1.327, 12.069], [0.516, 2.384, 9.406], [4.541, 4.317, 10.346], [0.493, 5.216, 5.036], [9.797, 5.868, 14.459], [6.892, 3.44, 6.896], [0.226, 2.288, 13.365], [9.544, 8.254, 7.992], [1.056, 6.641, 5.661], [9.669, 6.397, 9.881], [9.831, 8.953, 10.588], [0.234, 1.518, 10.721], [3.296, 7.754, 7.64], [2.926, 1.389, 6.514], [8.011, 1.134, 6.776], [1.295, 8.061, 12.293], [4.642, 4.344, 11.982], [10.473, 7.84, 5.478], [5.292, 7.533, 5.743], [9.605, 1.288, 6.747], [10.063, 10.273, 6.366], [5.307, 0.414, 9.439], [0.107, 3.94, 6.028], [7.954, 8.522, 5.889], [10.096, 2.412, 5.639], [3.572, 6.123, 14.123], [1.229, 9.422, 19.062], [6.36, 9.577, 19.129], [2.068, 4.222, 21.02], [8.788, 0.72, 22.402], [7.978, 2.201, 16.114], [4.787, 7.726, 20.827], [3.541, 0.723, 22.412], [6.202, 2.472, 21.302], [1.381, 2.268, 16.5], [2.481, 7.626, 18.852], [4.542, 7.396, 16.547], [10.039, 4.225, 20.816], [1.446, 7.576, 17.171], [10.038, 0.723, 20.82], [4.837, 2.476, 22.778], [9.874, 3.18, 15.682], [4.787, 0.726, 20.824], [0.955, 5.973, 21.302], [1.422, 5.962, 19.293], [9.136, 7.028, 17.874], [1.282, 2.584, 19.161], [10.036, 7.724, 20.817], [2.068, 7.724, 21.022], [2.043, 6.103, 14.56], [10.086, 2.475, 22.776], [7.646, 9.474, 22.826], [7.645, 5.968, 22.831], [7.497, 7.627, 18.62], [6.202, 9.473, 21.304], [0.668, 10.371, 16.632], [6.496, 2.416, 19.224], [2.395, 2.473, 22.837], [10.299, 8.721, 17.39], [1.563, 0.866, 18.14], [3.591, 6.158, 17.835], [2.396, 9.473, 22.836], [3.984, 3.604, 18.167], [3.54, 7.723, 22.414], [7.317, 0.722, 21.01], [4.787, 4.23, 20.826], [2.067, 0.723, 21.024], [8.94, 0.513, 15.24], [0.955, 2.472, 21.305], [9.026, 1.92, 17.812], [6.532, 4.816, 14.797], [8.764, 9.504, 18.48], [10.087, 9.469, 22.776], [8.791, 7.719, 22.403], [2.202, 4.282, 18.566], [7.644, 2.47, 22.825], [7.905, 0.766, 18.897], [5.058, 10.349, 17.708], [0.954, 9.472, 21.305], [5.587, 9.394, 13.995], [7.318, 4.223, 21.012], [4.563, 5.275, 15.116], [6.688, 3.929, 16.677], [4.967, 9.447, 15.924], [7.314, 7.72, 21.018], [3.54, 4.222, 22.413], [10.086, 5.97, 22.773], [8.79, 4.22, 22.401], [4.222, 7.611, 14.385], [3.442, 0.864, 17.88], [4.837, 5.973, 22.788], [6.758, 0.88, 17.154], [2.394, 5.973, 22.833], [5.786, 4.119, 18.531], [0.923, 4.529, 16.96], [6.463, 5.931, 19.199], [4.839, 9.475, 22.782], [6.2, 5.97, 21.309], [4.524, 0.184, 12.989], [6.409, 7.298, 16.94], [7.914, 10.289, 14.728], [4.044, 8.634, 18.092], [7.69, 3.325, 14.352], [9.5, 3.886, 13.72], [7.751, 8.911, 14.569], [0.279, 1.174, 15.177], [6.789, 0.496, 14.41], [0.537, 3.332, 16.408], [9.891, 8.048, 15.514], [2.484, 6.913, 11.202], [0.672, 6.413, 13.209], [9.015, 4.839, 11.867], [0.578, 6.223, 16.003], [7.452, 6.48, 14.235], [7.452, 6.197, 12.117]]}, "run_times": ["melt and quench of 2 cells with the learned potential PET-MAD, 64 runs (161 atoms): 2,740 to 5,607 s each on 4 vCPUs (AMD EPYC, Intel Xeon).", "r²SCAN relaxation, 128 runs (161 atoms): 110 to 922 s each on 16 vCPUs (AMD EPYC, Intel Xeon).", "HSE06 single point, 4 runs (161 atoms): 529 to 701 s each on 16 vCPUs (AMD EPYC, Intel Xeon)."]}